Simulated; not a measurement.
{"material": "amorphous Al₃₉Hf₃₄Ti₂₇ oxide", "family": "amorphous high-κ oxides", "design": {"base": "Al", "second": "Hf", "second_percent": 34, "third": "Ti", "third_percent": 27, "fourth": null, "fourth_percent": 0, "nitrogen": 0}, "nominal_atomic_percent": {"Al": 13.9, "Hf": 12.12, "O": 64.35, "Ti": 9.63}, "method": "One cell of this glass, which learned potentials quenched from the melt and DFT then relaxed. One cell's values scatter about the glass's. Springs kept the hot anions from pairing. So fast a quench leaves more disorder than a real glass has, and the composition may really crystallise or unmix. VASP then calculated the cells in r²SCAN+rVV10 at one k-point, without spin. A cell counts as relaxed if no force is over 0.15 eV/Å. A learned potential proposes how the ions follow a strain or a field, and directions in which it slides are pinned. That can leave one cell's modulus a fifth too high. The moduli are Voigt's averages, an upper bound. Neighbours are counted within 1.32 times the cation's usual distance to its three nearest anions, and their means are over the cations. The mean bond length averages each kind of bond's median. The formation energy is from the elements' crystals and molecules, whose runs had their own cutoff and k-meshes, with no correction. The electrons' responses are plain r²SCAN's. The spectrum is of independent electrons on a finer mesh, with the empty bands raised by HSE06's shift. Tauc's line is fitted where α is 30,000 to 200,000 per cm, and no gap is given where it ends well below the cells' lowest transitions. The index is at 633 nm, from ε∞ in a finite field, with that spectrum's dispersion.", "check_against_measurements": {"summary": "Against measurements on dense films and bulk glasses of oxides and oxynitrides, this method's mean error, and its root-mean-square error in a change, were: density 1% low and 5% (45 cases); Young's modulus 18% low and 21% (29 cases); index 1% high and 3% (34 cases); dielectric constant κ 3% low and 37% (76 cases); Tauc gap 13% low and 23% (31 cases, and 1 with no value). Over amorphous materials of all sorts, they were 1% high and 2% for 50 bond lengths, and 1% high and 13% for 53 coordination numbers. No formation energy or thermal conductivity was compared.", "properties": {"density": {"bar": "met", "least_change_taken_as_resolved": "12%"}, "Young's modulus": {"bar": "missed, with an error in a change of 21% (23% among films), against a bar of 11% and 64% for predicting no change", "least_change_taken_as_resolved": "26%"}, "refractive index": {"bar": "missed, with an error in a change of 4.1% among films, against a bar of 3.5% and 19% for predicting no change", "least_change_taken_as_resolved": "7%"}, "dielectric constant κ": {"bar": "missed, with an error in a change of 37% (45% among films), against a bar of 15% and 90% for predicting no change", "least_change_taken_as_resolved": "57%"}, "Tauc gap": {"bar": "missed, with an error in a change of 23%, against a bar of 9% and 39% for predicting no change", "least_change_taken_as_resolved": "26%"}, "mean bond length": {"bar": "missed, with an error in a change of 2.7% among films, against a bar of 2% and 22% for predicting no change", "least_change_taken_as_resolved": "4%"}, "mean coordination number": {"bar": "missed, with an error in a change of 13% (15% among films), against a bar of 10% and 69% for predicting no change", "least_change_taken_as_resolved": "17%"}}}, "atoms_in_the_cell": {"Al": 14, "Hf": 12, "O": 65, "Ti": 10}, "density_g_per_cm3": 5.878, "youngs_modulus_gpa": 137.171, "mean_coordination": 5.639, "mean_bond_length_angstrom": 1.975, "formation_energy_ev_per_atom": -3.407, "bulk_modulus_gpa": 130.513, "shear_modulus_gpa": 51.769, "failures": [], "structure_from_the_learned_potential": {"cubic_cell_side_angstrom": 10.459, "positions_angstrom": {"Al": [[4.55, 4.936, 7.44], [9.632, 5.247, 0.968], [10.316, 7.326, 3.621], [9.463, 2.619, 8.705], [3.456, 4.311, 1.993], [10.249, 10.017, 7.321], [5.902, 1.919, 3.193], [5.896, 7.657, 8.298], [6.464, 9.716, 6.142], [1.68, 9.08, 9.833], [9.007, 9.13, 1.405], [1.524, 6.719, 1.421], [4.373, 4.027, 4.43], [7.155, 7.495, 0.318]], "Hf": [[8.577, 0.072, 4.09], [5.914, 8.718, 3.175], [5.381, 2.628, 9.378], [8.432, 2.247, 1.508], [2.687, 9.485, 2.837], [0.981, 3.06, 3.375], [4.281, 7.256, 5.387], [4.165, 6.462, 0.074], [7.056, 2.747, 6.117], [2.303, 2.368, 7.329], [7.668, 0.203, 8.813], [4.44, 10.025, 10.287]], "O": [[7.302, 6.823, 9.049], [4.543, 9.441, 1.768], [0.787, 3.003, 8.571], [4.23, 1.672, 2.447], [6.411, 2.521, 1.477], [3.851, 1.071, 7.075], [7.313, 8.374, 1.884], [2.403, 9.919, 4.873], [2.77, 4.023, 3.686], [4.375, 4.342, 0.351], [8.02, 4.699, 1.829], [0.534, 7.124, 5.311], [7.469, 0.72, 5.852], [0.936, 5.472, 0.135], [7.745, 2.471, 3.656], [10.197, 6.48, 8.318], [2.811, 7.839, 6.671], [8.53, 1.835, 10.031], [5.361, 8.188, 9.988], [0.739, 8.699, 8.234], [8.795, 9.057, 7.849], [10.037, 3.413, 1.869], [9.463, 0.97, 8.005], [4.126, 5.194, 5.739], [0.009, 8.96, 0.146], [6.707, 4.112, 9.893], [2.383, 10.201, 0.737], [8.935, 6.886, 0.43], [9.534, 8.878, 3.141], [1.403, 8.062, 2.632], [10.064, 9.983, 5.558], [4.767, 9.372, 5.745], [6.047, 0.682, 10.047], [3.844, 3.473, 8.112], [7.275, 4.616, 4.997], [3.083, 5.994, 1.779], [8.043, 9.143, 10.205], [7.387, 8.744, 4.938], [5.949, 6.332, 1.046], [6.26, 9.416, 7.881], [2.43, 7.607, 0.031], [3.149, 9.57, 8.751], [1.749, 1.015, 2.964], [1.69, 2.441, 5.457], [10.143, 4.117, 4.502], [4.53, 6.281, 8.551], [3.899, 8.1, 3.651], [8.74, 0.378, 1.952], [5.897, 7.165, 6.596], [5.335, 2.615, 4.877], [6.435, 0.2, 3.471], [0.121, 6.028, 2.354], [8.215, 6.072, 6.836], [5.103, 4.312, 2.827], [6.205, 4.315, 7.395], [3.722, 1.616, 10.132], [1.422, 0.454, 7.038], [1.802, 5.361, 7.52], [8.729, 6.43, 4.034], [5.907, 6.818, 4.115], [9.302, 4.393, 9.592], [2.104, 3.226, 1.45], [8.607, 3.454, 7.354], [6.512, 1.821, 7.906], [10.098, 1.48, 4.069]], "Ti": [[2.846, 1.592, 1.366], [7.392, 6.658, 5.283], [1.134, 7.034, 6.948], [7.804, 5.032, 8.215], [3.22, 9.909, 6.804], [0.63, 4.945, 8.926], [9.441, 8.001, 9.244], [6.236, 4.472, 1.229], [8.606, 4.489, 3.756], [1.027, 0.671, 5.033]]}}, "structure_relaxed_by_dft": {"cubic_cell_side_angstrom": 10.449, "positions_angstrom": {"Al": [[4.552, 4.903, 7.453], [9.638, 5.224, 0.952], [10.299, 7.317, 3.606], [9.465, 2.611, 8.708], [3.46, 4.293, 1.996], [10.239, 10.008, 7.311], [5.896, 1.917, 3.168], [5.885, 7.649, 8.288], [6.449, 9.711, 6.129], [1.67, 9.072, 9.82], [8.992, 9.139, 1.4], [1.53, 6.703, 1.423], [4.377, 4.015, 4.433], [7.148, 7.497, 0.321]], "Hf": [[8.568, 0.082, 4.082], [5.895, 8.707, 3.174], [5.397, 2.606, 9.495], [8.418, 2.262, 1.503], [2.678, 9.465, 2.841], [0.976, 3.067, 3.373], [4.278, 7.226, 5.379], [4.157, 6.455, 0.071], [7.026, 2.754, 6.153], [2.328, 2.352, 7.328], [7.647, 0.216, 8.791], [4.424, 9.998, 10.279]], "O": [[7.304, 6.833, 9.033], [4.524, 9.437, 1.772], [0.797, 2.989, 8.561], [4.217, 1.689, 2.438], [6.368, 2.53, 1.399], [3.869, 1.059, 7.023], [7.306, 8.38, 1.885], [2.414, 9.923, 4.866], [2.775, 4.019, 3.69], [4.379, 4.328, 0.358], [8.028, 4.682, 1.822], [0.518, 7.12, 5.303], [7.452, 0.73, 5.867], [0.959, 5.472, 0.125], [7.72, 2.457, 3.579], [10.191, 6.46, 8.312], [2.798, 7.826, 6.658], [8.485, 1.845, 10.009], [5.358, 8.171, 9.983], [0.727, 8.686, 8.225], [8.778, 9.049, 7.83], [10.047, 3.398, 1.835], [9.459, 0.964, 8.011], [4.126, 5.168, 5.752], [10.446, 8.947, 0.139], [6.713, 4.168, 9.881], [2.359, 10.181, 0.738], [8.924, 6.87, 0.424], [9.518, 8.875, 3.135], [1.388, 8.041, 2.634], [10.053, 9.985, 5.55], [4.769, 9.332, 5.709], [6.037, 0.653, 10.054], [3.875, 3.436, 8.137], [7.269, 4.602, 4.997], [3.086, 5.977, 1.776], [8.03, 9.137, 10.189], [7.388, 8.747, 4.936], [5.941, 6.346, 1.063], [6.233, 9.409, 7.867], [2.434, 7.609, 0.036], [3.134, 9.565, 8.737], [1.73, 1.009, 2.964], [1.708, 2.439, 5.455], [10.125, 4.121, 4.495], [4.522, 6.271, 8.541], [3.88, 8.069, 3.641], [8.739, 0.391, 1.945], [5.897, 7.153, 6.594], [5.345, 2.607, 4.861], [6.426, 0.201, 3.462], [0.125, 5.999, 2.35], [8.225, 6.076, 6.82], [5.11, 4.312, 2.83], [6.225, 4.35, 7.372], [3.703, 1.594, 10.127], [1.425, 0.454, 7.04], [1.811, 5.353, 7.51], [8.711, 6.433, 4.017], [5.907, 6.813, 4.122], [9.311, 4.38, 9.594], [2.104, 3.225, 1.453], [8.6, 3.45, 7.362], [6.482, 1.851, 7.94], [10.091, 1.507, 4.076]], "Ti": [[2.823, 1.583, 1.364], [7.395, 6.676, 5.302], [1.132, 7.026, 6.938], [7.804, 5.03, 8.224], [3.228, 9.892, 6.776], [0.646, 4.928, 8.911], [9.42, 7.987, 9.223], [6.241, 4.5, 1.24], [8.587, 4.512, 3.757], [1.024, 0.681, 5.026]]}}, "run_times": ["melt and quench on the learned potential PET-MAD-S 1.6 (with VASP's single points, to correct its pressure), 6 runs (98 to 101 atoms): 7,170 to 9,465 s each on 4 vCPUs (AMD EPYC).", "r²SCAN+rVV10 relaxation in VASP, 6 runs (98 to 101 atoms): 324 to 812 s each on 16 vCPUs (AMD EPYC, Intel Xeon).", "r²SCAN response to a field in VASP, 4 runs (98 to 101 atoms): 1,383 to 2,356 s each on 16 vCPUs (AMD EPYC).", "r²SCAN+rVV10 force constants in VASP, 4 runs (98 to 101 atoms): 525 to 1,514 s each on 16 vCPUs (AMD EPYC, Intel Xeon).", "r²SCAN+rVV10 elastic constants in VASP, 6 runs (98 to 101 atoms): 1,073 to 2,122 s each on 16 vCPUs (AMD EPYC, Intel Xeon).", "HSE06 levels in VASP, 4 runs (98 to 101 atoms): 224 to 459 s each on 16 vCPUs (AMD EPYC).", "r²SCAN optical spectrum in VASP, 4 runs (98 to 101 atoms): 751 to 1,011 s each on 16 vCPUs (AMD EPYC)."]}